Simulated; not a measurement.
{"formula": "TaRh2Pt3", "space_group": "Fddd", "property": "electric field gradients and quadrupole couplings", "method": {"name": "r²SCAN", "program": "dft", "known_error": "These runs use's own PAW data, which differ from the ground state's."}, "notes": ["The gradients are for atoms at rest. Vzz is the tensor's principal value of largest size. A coupling is the size of eQVzz/h, for the isotope's tabulated quadrupole moment Q (Stone, IAEA, INDC(NDS)-0833, 2021). A site's number counts its element's sites in the structure's order.", "Spin–orbit coupling is left out, which can move the gradients at and beside Ta and Pt. In our tests it moved some heavy elements' by next to nothing, and Bi's in Bi₂Se₃ by over half."], "caution": "Some of these results are doubtful; see the notes after them.", "structure": {"origin_choice": 2, "cell": {"a": 5.54, "b": 7.796, "c": 16.682}, "sites": [["Ta", "8a", 0.125, 0.125, 0.125], ["Rh", "16g", 0.125, 0.125, 0.46], ["Pt", "8b", 0.125, 0.125, 0.625], ["Pt", "16g", 0.125, 0.125, 0.2939]], "relaxed_in": "r²SCAN", "starting_structure": "a calculated one from the Alexandria database"}, "values": {"sites": {"Ta": {"Vzz_1e21_V_per_m2": 5.94, "asymmetry": 0.16, "isotope": "181Ta", "quadrupole_coupling_size_MHz": 455, "highest_NQR_line_MHz": 97.3}, "Rh": {"Vzz_1e21_V_per_m2": 1.94, "asymmetry": 0.61}, "Pt1": {"Vzz_1e21_V_per_m2": 7.0, "asymmetry": 0.59, "Vzz_axis": "along a (towards a neighbouring Ta)"}, "Pt2": {"Vzz_1e21_V_per_m2": 4.13, "asymmetry": 0.07, "Vzz_axis": "at 30° to its shortest bond (to Ta)"}}}, "ground_state": {"method": "r²SCAN", "program": "dft", "energy_above_hull_meV_per_atom": 67, "magnetic_order": "none"}, "notes_on_the_results": {"notes": ["By Löwdin's projections in the DFT code, Pt1's d orbitals hold 8.87 electrons, and dxy + dx²−y² − (dxz + dyz)/2 − dz² is +0.01, with z along the axis of Vzz; Pt2's d orbitals hold 8.91 electrons, and dxy + dx²−y² − (dxz + dyz)/2 − dz² is +0.02, with z along the axis of Vzz. These counts move charge from anions to cations, so they compare only between sites with like neighbours, and to about 0.03 electron. A positive imbalance makes Vzz more positive, but uneven p orbitals, which aren't counted, often outweigh it.", "The gradient at Pt1 and Pt2 is what is left of large parts that cancel.", "At Ta and Rh, a coarser mesh of k-points may change the gradient by up to a quarter, or by 0.04 × 10²¹ V/m² where it is small.", "We haven't compared a gradient at Pt1 and Pt2 with measurement, so the known error doesn't cover it."]}, "run_times": {"this_property": ["r²SCAN single point with electric field gradients (12 atoms, 1,080 k-points): 6.2 min on 4 vCPUs (Intel Xeon).", "r²SCAN single point with electric field gradients on a coarser k-mesh as a check (12 atoms, 495 k-points): 59 s on 4 vCPUs (Intel Xeon).", "r²SCAN single point (12 atoms, 495 k-points): 67 s on 4 vCPUs (Intel Xeon).", "Together these used 33 vCPU-minutes."]}}